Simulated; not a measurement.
{"subject": "A step of wet etching: the Ga–O bond of Ga(OH)F(H₂O)–OGa(OH)₂(H₂O), attacked in water by H₃O⁺ (hydrolysis), with 3 further water molecules", "context": "The cluster is a free molecule that stands for one site of Ga₂O₃, with no lattice to hold it. A metal starts with at most four neighbours here, fewer than it has in many solids, and so may react far more easily than its film. Its levels include its uptake of water, which is taken to be fast, so they aren't like for like with a nonmetal's. It can take up only the case's own few waters, which it shares with any second metal, so it may still have too few. The etchant is met in acid baths. Clusters and etchants are crossed systematically, so this needn't be a workable etch, and one step's rate isn't a film's etch rate.", "cluster_smiles": "[OH][Ga]([OH])(<-[OH2])[O:2][Ga:1]([OH])(<-[OH2])[F]", "etchant_smiles": "[OH3+:3]", "numbered_atoms": "1 is the centre, 2 leaves it, and 3 or an atom like it attacks. Protons on N, O, S and halogens are free to move, so the names are of the starting forms.", "total_charge": 1, "method": {"search": "A learned potential (OrbMol-v2), with a correction for the solvent that we fitted to DFT, searched at random for the complexes, intermediates and saddles, with protons passing directly or by way of the other molecules. It kept only paths on which the named etchant breaks the named bond, though a water may bind the centre too, and which leave the cluster's other bonds whole. So an attack by another of the molecules, on another bond or on a capping group may be faster. It also left out structures with a further bridge to a metal, which can be much lower. Most of that search ran on a quicker network that we taught to copy the potential, which then refined the lowest. A second search tried more of the waters on each metal, and other ways of sharing them and their protons, at the minima and saddles of the likelier paths, and a third did so again at those that then seemed to decide the barrier. DFT converged those that seemed clearly lower, and ωB97M-V chose among them. B3LYP-D4 binds each of a metal's ligands about 10 kJ/mol more weakly than ωB97M-V. That, and its liking for H₃O⁺, were then allowed for in choosing those forms, the paths and the side wells. All structures are closed shells, so no path by way of radicals, or of the solid's own electrons and holes, was searched.", "structures_and_vibrations": "B3LYP-D4 in PySCF, in a C-PCM continuum of water with SMD's radii (but at least 2 Å for metals), then converged the lowest candidates, followed each saddle downhill to both its ends by relaxations in short steps, and gave the vibrations, by differences of its forces. Its basis is def2-SVP on H to F, and def2-TZVP on heavier atoms without the main groups' f functions, with diffuse functions on N, chalcogens and halogens. Every structure, vibration and energy here is from DFT or beyond. ", "energies": "Final energies are single points by PySCF, in the def2-TZVPD basis with density fitting, in SMD's continuum of water at 25 °C, with SMD18's radii for Br and I and at least 2 Å for each metal. Elements past Kr have def2's scalar-relativistic core potentials, and there is no other relativity, no spin–orbit coupling and no counterpoise correction. The second continuum is C-PCM, with 1.2 times the van der Waals radii (1.32 Å for H, and at least 2.4 Å for metals) and no surface tensions. The values in a vacuum are on the same structures. There most ions with two or more negative charges don't bind their last electrons, which only the basis holds in. CCSD(T) is a composite estimate of its basis limit in a vacuum, with ωB97M-V's solvation energy added: Hartree–Fock in quadruple zeta, MP2's correlation extrapolated from triple and quadruple zeta (both by PySCF), and Psi4's DLPNO-CCSD(T) less its local MP2 in triple zeta, with its normal cut-offs, but for a tight one on pairs and looser ones on triples. The bases are jun-cc-pV(n+d)Z for H, B to F and Al to Cl, cc-pwCVnZ for the d block, and aug-cc-pwCVnZ less its highest diffuse shell for the heavier p block, with core potentials from Cu on. The d block's outer cores and the heavier p block's d shells are correlated, and other cores are frozen. On 14 small reactions of ours, the local approximation was 0.014 eV (0.6% of their mean size) from canonical CCSD(T) on average, and at most 0.04 eV (3%), and bound every complex a little too weakly.", "charges_and_bond_orders": "Charges, Wiberg's bond orders (both in intrinsic atomic orbitals) and frontier levels are ωB97M-V's in SMD. Atoms are numbered by their lines in that point's own structure, and angles are in degrees.", "free_energies": "A free energy adds to each method's energy the zero-point and thermal terms of a rigid rotor and harmonic oscillator, with Grimme's free-rotor entropy for soft modes, at 1 mol/L. Each state is the lowest arrangement that was found for it, with no symmetry number or entropy of conformers, so values are for one bond. Changes of conformer and of hydrogen bonds, the moves of protons away from an intermediate's centre or within the reactants' and products' complexes, and a metal's uptake of water are all taken to be fast.", "barriers_and_rates": "The barrier is the largest rise in free energy along the path, from the separate reactants, their complex, or any intermediate that is reached before that rise's top. B3LYP-D4, with estimated thermal terms, judges which minima off the path are so reached. But where such a minimum seemed deep enough to raise the barrier, and its way in lay within about 30 kJ/mol of that top, ωB97M-V at 25 °C settles it for all methods. Every method's barrier is along the path that is lowest by ωB97M-V, which needn't be its own lowest. Rates are Eyring's, with no tunnelling or recrossing. The continuum is that of pure water at 25 °C at every temperature, which is a rough stand-in for a hot or concentrated bath, and its own entropy is counted in the energy. Bringing molecules together costs a gas's entropy here, so a barrier from the separate reactants probably grows too fast with temperature, by roughly 15 kJ/mol in 100 K, and these rates give no reliable activation energy."}, "known_errors": "These calculations missed their check against measurements, in every method. On 31 measured rates of molecules in water, ωB97M-V's barriers are 13 kJ/mol (17%) off on average, which is over a hundredfold in rate. It orders 49 of 53 clearly different pairs of molecules' rates rightly, but its differences are about as far off as the measured ones are large. Against 19 etch rates of Si, Ge and their compounds, each taken as one site's barrier, it's 27 kJ/mol (30%) off, and orders only 16 of 21 clear pairs rightly, so it doesn't predict selectivities. Its 22 activation energies are 30 kJ/mol (51%) too low on average. No molecule tested an oxidation, fluoride's attack on Si, or any bond of Si or Ge but Si–O, and nothing tested HfO₂, ZrO₂, a low-k film or any III–V compound but AlN. For metals, ωB97M-V's barriers are 15 kJ/mol (29%) too low on average for eight exchanges on dissolved Al and Ga. Against nine etch rates of metals' oxides they are 44 (54%) too low, and order only 8 of 14 clear pairs rightly. Water's own path also runs in such a bath, so a barrier above water's doesn't mean that this etchant slows the step. In our own tests, three new searches in place of the one, with an earlier and less thorough way of following them up, moved 102 barriers by 4 kJ/mol (6%) on average, 13 of them by over 10, and by at most 26. Converging and vibrating the structures again in a triple-zeta basis on every atom moved 21 smaller cases' barriers by 1.2 kJ/mol (1.4%) on average, and by at most 4. The forces leave out the grid's response. Adding it, on a finer grid, moved 34 structures' free energies by 0.3 kJ/mol on average (0.4% of a typical barrier), and by at most 3.", "separate_reactants": {"about": "The zero of every level is the cluster alone at 1 mol/L, and the etchant together with its waters at 1 mol/L, each in the continuum. The cluster's form has OH(Ga) and OH(Ga)(Ga) in place of the named form's O(Ga)(Ga) and OH₂(Ga), since none was found that is clearly lower by ωB97M-V. Its metal has taken up no more water there, so the other levels include any that it then binds.", "cluster": {"centre": "Ga6", "centre's_charge": 1.46, "centre's_neighbours": [{"atoms": "Ga6–O5", "group": "OH(Ga), which leaves", "length_ang": 1.92, "bond_order": 0.47, "charge": -0.82, "hydrogen_bonds_accepted": 0}, {"atoms": "Ga6–O7", "group": "OH", "length_ang": 1.855, "bond_order": 0.61, "charge": -0.85, "hydrogen_bonds_accepted": 1, "angle_from_the_leaving_atom": 100}, {"atoms": "Ga6–O8", "group": "OH", "length_ang": 1.824, "bond_order": 0.72, "charge": -0.93, "hydrogen_bonds_accepted": 0, "angle_from_the_leaving_atom": 113}, {"atoms": "Ga6–F9", "group": "F", "length_ang": 1.818, "bond_order": 0.58, "charge": -0.64, "hydrogen_bonds_accepted": 0, "angle_from_the_leaving_atom": 103}], "highest_filled_eV": -11.099, "lowest_empty_eV": 0.247}, "etchant_with_its_waters": {"molecules": "H₃O⁺ + 3 H₂O", "highest_filled_eV": -12.24, "imaginary_modes_counted_as_real_per_cm": ["30i"]}}, "mechanism": "hydrolysis, in which the metal's uptake of water isn't counted as a step of its own", "lowest_path_found": [{"point": "the reactants' complex", "molecules": "Ga₂H₁₂O₈F⁺ + 2 H₂O", "free_energy_at_25_C_kJ_per_mol": {"ωB97M-V": -38.5, "PBE0-D3(BJ)": -26.6, "r²SCAN-D4": -43.5, "LC-ωPBE-D3(BJ)": -26.1, "ωB97M-V in C-PCM": -50.0}, "energy_without_thermal_terms_by_ωB97M-V_kJ_per_mol": -128.2, "centre": "Ga6", "centre's_charge": 1.37, "centre's_neighbours": [{"atoms": "Ga6–O5", "group": "OH(Ga), which leaves", "length_ang": 1.974, "bond_order": 0.43, "charge": -0.82, "hydrogen_bonds_accepted": 0}, {"atoms": "Ga6–O7", "group": "OH₂", "length_ang": 2.047, "bond_order": 0.37, "charge": -0.69, "hydrogen_bonds_accepted": 0, "angle_from_the_leaving_atom": 93}, {"atoms": "Ga6–O8", "group": "OH₂", "length_ang": 2.022, "bond_order": 0.39, "charge": -0.7, "hydrogen_bonds_accepted": 0, "angle_from_the_leaving_atom": 87}, {"atoms": "Ga6–F9", "group": "F", "length_ang": 1.852, "bond_order": 0.53, "charge": -0.66, "hydrogen_bonds_accepted": 0, "angle_from_the_leaving_atom": 177}, {"atoms": "Ga6–O10", "group": "OH₂", "length_ang": 2.028, "bond_order": 0.39, "charge": -0.71, "hydrogen_bonds_accepted": 0, "angle_from_the_leaving_atom": 88}, {"atoms": "Ga6–O12", "group": "OH₂", "length_ang": 2.052, "bond_order": 0.36, "charge": -0.69, "hydrogen_bonds_accepted": 0, "angle_from_the_leaving_atom": 87}]}, {"point": "saddle 1", "what": "Between the two ends of its descents, Ga6–O5 breaks.", "unstable_mode_per_cm": "103i", "that_mode_mostly_changes": ["O5–Ga6"], "free_energy_at_25_C_kJ_per_mol": {"ωB97M-V": 16.1, "PBE0-D3(BJ)": 19.7, "r²SCAN-D4": 5.3, "LC-ωPBE-D3(BJ)": 25.4, "ωB97M-V in C-PCM": 16.3}, "energy_without_thermal_terms_by_ωB97M-V_kJ_per_mol": -76.7, "centre": "Ga6", "centre's_charge": 1.42, "centre's_neighbours": [{"atoms": "Ga6–O5", "group": "OH(Ga), which leaves", "length_ang": 2.807, "bond_order": 0.1, "charge": -0.86, "hydrogen_bonds_accepted": 1}, {"atoms": "Ga6–O7", "group": "OH₂", "length_ang": 1.979, "bond_order": 0.43, "charge": -0.7, "hydrogen_bonds_accepted": 0, "angle_from_the_leaving_atom": 91}, {"atoms": "Ga6–O8", "group": "OH₂", "length_ang": 1.999, "bond_order": 0.41, "charge": -0.7, "hydrogen_bonds_accepted": 0, "angle_from_the_leaving_atom": 62}, {"atoms": "Ga6–F9", "group": "F", "length_ang": 1.812, "bond_order": 0.59, "charge": -0.63, "hydrogen_bonds_accepted": 0, "angle_from_the_leaving_atom": 164}, {"atoms": "Ga6–O10", "group": "OH₂", "length_ang": 1.972, "bond_order": 0.45, "charge": -0.71, "hydrogen_bonds_accepted": 0, "angle_from_the_leaving_atom": 84}, {"atoms": "Ga6–O11", "group": "OH₂", "length_ang": 1.981, "bond_order": 0.43, "charge": -0.69, "hydrogen_bonds_accepted": 0, "angle_from_the_leaving_atom": 78}]}, {"point": "the products' complex", "molecules": "GaH₁₀O₅F²⁺ + GaH₄O₄⁻ + H₂O", "free_energy_at_25_C_kJ_per_mol": {"ωB97M-V": -25.7, "PBE0-D3(BJ)": -16.8, "r²SCAN-D4": -34.1, "LC-ωPBE-D3(BJ)": -16.5, "ωB97M-V in C-PCM": -37.1}, "energy_without_thermal_terms_by_ωB97M-V_kJ_per_mol": -105.8, "centre": "Ga6", "centre's_charge": 1.38, "centre's_neighbours": [{"atoms": "Ga6–O5", "group": "OH(Ga), which leaves", "length_ang": 3.93, "bond_order": 0, "charge": -0.86, "hydrogen_bonds_accepted": 1}, {"atoms": "Ga6–O7", "group": "OH₂", "length_ang": 1.983, "bond_order": 0.43, "charge": -0.71, "hydrogen_bonds_accepted": 0}, {"atoms": "Ga6–O8", "group": "OH₂", "length_ang": 1.979, "bond_order": 0.43, "charge": -0.71, "hydrogen_bonds_accepted": 0}, {"atoms": "Ga6–F9", "group": "F", "length_ang": 1.855, "bond_order": 0.53, "charge": -0.66, "hydrogen_bonds_accepted": 0}, {"atoms": "Ga6–O11", "group": "OH₂", "length_ang": 2.057, "bond_order": 0.36, "charge": -0.69, "hydrogen_bonds_accepted": 0}, {"atoms": "Ga6–O12", "group": "OH₂", "length_ang": 1.986, "bond_order": 0.41, "charge": -0.71, "hydrogen_bonds_accepted": 0}, {"atoms": "Ga6–O13", "group": "OH₂", "length_ang": 2.089, "bond_order": 0.33, "charge": -0.68, "hydrogen_bonds_accepted": 0}], "imaginary_modes_counted_as_real_per_cm": ["24i"]}], "barrier": {"at_25_C_kJ_per_mol": {"ωB97M-V": 54.6, "PBE0-D3(BJ)": 46.3, "r²SCAN-D4": 48.7, "LC-ωPBE-D3(BJ)": 51.5, "ωB97M-V in C-PCM": 66.3}, "range_over_the_methods_kJ_per_mol": 20.0, "that_range_as_percent_of_ωB97M-V's_barrier": 37, "by_ωB97M-V_it_runs": "from the reactants' complex to saddle 1", "its_parts_by_ωB97M-V_kJ_per_mol": {"energy_in_a_vacuum": 80.9, "the_continuum": -29.4, "zero_point_energy": -1.1, "thermal_enthalpy": -4.4, "minus_T_times_entropy": 8.6}, "the_same_rise_by_the_structures'_B3LYP-D4_kJ_per_mol": 46.6}, "rates": [{"celsius": 25, "barrier_by_ωB97M-V_kJ_per_mol": 54.6, "log10_of_the_rate_per_second_with_1_mol_per_L_of_etchant": {"ωB97M-V": 3.2, "PBE0-D3(BJ)": 4.7, "r²SCAN-D4": 4.3, "LC-ωPBE-D3(BJ)": 3.8, "ωB97M-V in C-PCM": 1.2}}, {"celsius": 80, "barrier_by_ωB97M-V_kJ_per_mol": 56.1, "log10_of_the_rate_per_second_with_1_mol_per_L_of_etchant": {"ωB97M-V": 4.6, "PBE0-D3(BJ)": 5.8, "r²SCAN-D4": 5.4, "LC-ωPBE-D3(BJ)": 5.0, "ωB97M-V in C-PCM": 2.8}}, {"celsius": 160, "barrier_by_ωB97M-V_kJ_per_mol": 58.6, "log10_of_the_rate_per_second_with_1_mol_per_L_of_etchant": {"ωB97M-V": 5.9, "PBE0-D3(BJ)": 6.5, "r²SCAN-D4": 6.6, "LC-ωPBE-D3(BJ)": 5.8, "ωB97M-V in C-PCM": 4.5}}], "net_reaction": {"about": "That bond's reaction with the neutral reagent, between separate molecules in the continuum with no explicit water, each at 1 mol/L but for water, which is pure. The form of [OH][Ga]([OH])(<-[OH2])[O][Ga]([OH])(<-[OH2])[F] that is used has OH(Ga) and OH(Ga)(Ga) in place of the named form's O(Ga)(Ga) and OH₂(Ga), since none was found that is clearly lower by ωB97M-V. Against eight measured equilibria, ωB97M-V's net reactions are 28 kJ/mol (109%) too favourable for the four in which HF replaces a borate's OH, and 6 (47%) off on average for the rest.", "smiles": "O + [OH][Ga]([OH])(<-[OH2])[O][Ga]([OH])(<-[OH2])[F] >> [OH][Ga]([OH])(<-[OH2])[F] + [OH][Ga]([OH])([OH])<-[OH2]", "free_energy_at_25_C_kJ_per_mol": {"ωB97M-V": 33.9, "PBE0-D3(BJ)": 39.5, "r²SCAN-D4": 39.3, "LC-ωPBE-D3(BJ)": 37.8, "CCSD(T)": 30.4, "ωB97M-V in C-PCM": 42.1}, "energy_without_thermal_terms_by_ωB97M-V_kJ_per_mol": 61.0}, "starts_in_the_search": 12028, "series": ["M(OH)F(H₂O)–OM(OH)₂(H₂O), in which what changes is the element M", "Ga(OH)F(H₂O)–OGa(OH)₂(H₂O) with each etchant"], "structures_ang": {"the separate cluster": ["O 0.891 -0.747 2.674", "Ga -0.085 0.346 1.592", "O -1.341 1.393 2.392", "O 1.098 1.487 0.544", "O -0.865 -0.582 0.114", "Ga -0.437 -0.618 -1.757", "O 0.762 0.796 -1.840", "O 0.236 -2.221 -2.307", "F -2.008 -0.177 -2.559", "H 1.490 -1.316 2.167", "H -1.280 1.352 3.359", "H 0.961 2.441 0.674", "H -1.562 -1.206 0.376", "H 1.567 0.588 -2.339", "H -0.465 -2.820 -2.608", "H 1.038 1.284 -0.482"], "the reactants' complex": ["O -0.272 1.659 2.079", "Ga -1.373 0.220 1.671", "O -1.922 -0.733 3.129", "O -2.649 0.611 0.356", "O -0.139 -0.714 0.548", "Ga 0.708 0.061 -1.057", "O -0.868 1.320 -1.410", "O -0.239 -1.367 -2.131", "F 1.560 0.708 -2.569", "O 1.489 1.490 0.150", "O 3.683 0.142 1.111", "O 2.276 -1.221 -0.728", "O -2.755 -1.452 -1.429", "H -0.750 2.489 2.219", "H -2.660 -1.322 2.912", "H 4.604 0.396 0.940", "H -3.411 1.137 0.642", "H -0.630 2.260 -1.352", "H -0.189 -1.216 -3.089", "H -1.224 -1.441 -1.894", "H 0.856 1.679 0.919", "H -0.316 -1.663 0.467", "H 2.333 1.191 0.565", "H 3.660 -0.147 2.038", "H -1.659 1.181 -0.800", "H 2.804 -1.379 -1.528", "H 2.907 -0.867 -0.045", "H -2.989 -2.277 -0.976", "H -2.832 -0.743 -0.741"], "saddle 1": ["O -0.789 -1.862 3.383", "Ga -0.797 -0.932 1.803", "O -1.332 0.841 2.045", "O -1.939 -1.589 0.446", "O 0.796 -0.812 0.824", "Ga 0.183 0.790 -1.398", "O -1.660 0.072 -1.465", "O 2.014 0.935 -0.609", "F 0.282 1.893 -2.832", "O -0.502 2.048 -0.043", "O 0.764 -0.900 -2.255", "O -0.483 -2.980 -1.378", "O 1.821 3.396 0.507", "H -0.434 -2.756 3.270", "H -0.995 1.239 2.862", "H -1.881 -0.598 -0.709", "H -2.830 -1.836 0.735", "H -1.861 -0.384 -2.301", "H 2.167 1.827 -0.201", "H 1.861 0.296 0.148", "H 0.204 2.680 0.238", "H 1.027 -1.668 0.432", "H -0.859 1.611 0.826", "H 0.312 -1.752 -1.908", "H 1.723 -1.056 -2.254", "H -1.052 -2.615 -0.651", "H 0.091 -3.638 -0.957", "H 2.103 3.552 1.423", "H 2.066 4.198 0.018"], "the products' complex": ["O 1.829 0.048 1.627", "Ga 2.502 1.261 0.373", "O 4.212 1.750 0.849", "O 2.313 0.426 -1.290", "O 1.259 2.664 0.329", "Ga -1.502 -0.024 -0.446", "O 0.091 -0.825 -1.314", "O -0.935 1.866 -0.600", "F -2.473 0.110 -2.021", "O 0.006 -3.303 -0.101", "O -2.293 -1.897 -0.133", "O -0.658 -0.229 1.341", "O -3.143 0.663 0.648", "H 2.306 -0.796 1.648", "H 4.609 2.346 0.196", "H 0.289 -1.726 -0.968", "H 2.425 1.032 -2.037", "H 0.974 -0.296 -1.326", "H 1.179 3.140 1.170", "H -0.989 2.208 -1.506", "H 0.455 -3.437 0.749", "H -3.899 0.052 0.682", "H 0.111 -4.139 -0.584", "H -0.034 2.200 -0.188", "H -1.578 -2.582 -0.049", "H 0.374 -0.138 1.448", "H -1.075 0.296 2.042", "H -2.858 -2.180 -0.872", "H -3.499 1.512 0.332"]}, "run_times": ["search by a learned potential (OrbMol-v2) plus a model of solvation (29 atoms): 877 s on 32 vCPUs (AMD EPYC).", "convergence of saddles, with the descents to their ends, by B3LYP-D4 in C-PCM water, in PySCF, 2 runs (29 atoms): 463 to 947 s each on 16 vCPUs (AMD EPYC, Intel Xeon).", "relaxation of the lowest candidates by B3LYP-D4 in C-PCM water, in PySCF, 5 runs (29 atoms): 127 to 733 s each on 16 vCPUs (AMD EPYC, Intel Xeon).", "search by a learned potential (OrbMol-v2) plus a model of solvation, 7 runs (13 to 29 atoms): 115 to 945 s each on 16 vCPUs (AMD EPYC, Intel Xeon).", "vibrations by B3LYP-D4 in C-PCM water, in PySCF, 4 runs (29 atoms): 660 to 878 s each on 32 vCPUs (AMD EPYC, Intel Xeon).", "def2-TZVPD single points in PySCF, in four functionals in SMD water, and in ωB97M-V also in C-PCM and a vacuum, 7 runs (29 atoms): 788 to 961 s each on 8 vCPUs (AMD EPYC, Intel Xeon).", "relaxation of the lowest candidates by B3LYP-D4 in C-PCM water, in PySCF, 2 runs (16 atoms): 171 to 326 s each on 8 vCPUs (AMD EPYC, Intel Xeon).", "vibrations by B3LYP-D4 in C-PCM water, in PySCF, 2 runs (16 atoms): 312 to 379 s each on 16 vCPUs (AMD EPYC).", "def2-TZVPD single points in PySCF, in four functionals in SMD water, and in ωB97M-V also in C-PCM and a vacuum, 6 runs (3 to 16 atoms): 18 to 445 s each on 4 vCPUs (AMD EPYC, Intel Xeon).", "relaxation of the lowest candidates by B3LYP-D4 in C-PCM water, in PySCF, 4 runs (3 to 13 atoms): 17 to 134 s each on 4 vCPUs (AMD EPYC).", "vibrations by B3LYP-D4 in C-PCM water, in PySCF, 4 runs (3 to 13 atoms): 7 to 166 s each on 4 vCPUs (AMD EPYC, Intel Xeon).", "search by a learned potential (OrbMol-v2) plus a model of solvation, 3 runs (3 to 10 atoms): 10 to 220 s each on 4 vCPUs (AMD EPYC)."]}